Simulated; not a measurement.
{"formula": "NaScGe2O6", "space_group": "C2/c", "property": "infrared spectrum", "method": {"name": "r²SCAN, from the harmonic vibrations at Γ and the Born charges", "program": "dft", "known_error": "In our tests of r²SCAN on 200 measured infrared and Raman lines of 41 crystals, half of the frequencies were within 1.6% and nine in ten within 7%, soft ones worst, but no intensity was compared with a measurement."}, "notes": ["By symmetry, the optical modes are 14Ag + 16Bg, seen in Raman spectra alone; and 13Au + 14Bu, seen in infrared spectra alone.", "Only a few kinds of bond are examined in naming a mode's motion, so it may also stretch others.", "The lines are at their harmonic, transverse frequencies. Stability away from Γ wasn't calculated. Intensities are areas, averaged over directions and for a mole of the formula as it's written. A relative one has the largest as 100, and is null where symmetry forbids the line. Brackets give the direction of the field that is absorbed. Only the main shares of the kinetic energy are given.", "The remaining notes are on the crystal's structure and ground state.", "The gap in r²SCAN is typically 20 to 30% too narrow, by our tests."], "caution": "Some of these results are doubtful; see the notes after them.", "structure": {"cell": {"a": 10.213, "b": 9.132, "c": 5.583, "beta": 107.47}, "sites": [["Na", "4e", 0, 0.1977, 0.25], ["Sc", "4e", 0, 0.599, 0.25], ["Ge", "8f", 0.2107, 0.0917, 0.7586], ["O", "8f", 0.1104, 0.4185, 0.1379], ["O", "8f", 0.1397, 0.0088, 0.9773], ["O", "8f", 0.1408, 0.2635, 0.6882]], "relaxed_in": "r²SCAN", "starting_structure": "a measured one from the Crystallography Open Database"}, "values": {"infrared_active_lines": 27, "strongest_line_cm-1": 725, "its_intensity_km_per_mol": 1263, "total_intensity_km_per_mol": 7142, "highest_polar_longitudinal_frequency_cm-1": 936, "lines": [{"frequency_cm-1": 83, "symmetry": "Ag", "relative_intensity": null, "raman_active": true, "kinetic_energy": "O 58%, Ge 39%"}, {"frequency_cm-1": 86, "symmetry": "Bg", "relative_intensity": null, "raman_active": true, "kinetic_energy": "Ge 54%, O 24%, Na 20%"}, {"frequency_cm-1": 88, "symmetry": "Bu (⊥ b)", "relative_intensity": 0, "raman_active": false, "kinetic_energy": "O 51%, Na 32%"}, {"frequency_cm-1": 112, "symmetry": "Bg", "relative_intensity": null, "raman_active": true, "kinetic_energy": "Na 73%, O 18%"}, {"frequency_cm-1": 113, "symmetry": "Ag", "relative_intensity": null, "raman_active": true, "kinetic_energy": "O 57%, Ge 43%"}, {"frequency_cm-1": 135, "symmetry": "Bu (⊥ b)", "relative_intensity": 2, "raman_active": false, "kinetic_energy": "Na 49%, O 29%"}, {"frequency_cm-1": 139, "symmetry": "Ag", "relative_intensity": null, "raman_active": true, "kinetic_energy": "Ge 45%, Na 29%, O 24%"}, {"frequency_cm-1": 153, "symmetry": "Bg", "relative_intensity": null, "raman_active": true, "kinetic_energy": "O 38%, Ge 31%, Sc 30%"}, {"frequency_cm-1": 155, "symmetry": "Au (∥ b)", "relative_intensity": 3, "raman_active": false, "kinetic_energy": "O 46%, Ge 35%, Sc 19%"}, {"frequency_cm-1": 178, "symmetry": "Au (∥ b)", "relative_intensity": 6, "raman_active": false, "kinetic_energy": "Na 82%"}, {"frequency_cm-1": 182, "symmetry": "Bg", "relative_intensity": null, "raman_active": true, "kinetic_energy": "Na 77%"}, {"frequency_cm-1": 184, "symmetry": "Bu (⊥ b)", "relative_intensity": 7, "raman_active": false, "kinetic_energy": "Na 53%, O 33%"}, {"frequency_cm-1": 185, "symmetry": "Ag", "relative_intensity": null, "raman_active": true, "kinetic_energy": "Ge 35%, Sc 29%, Na 21%"}, {"frequency_cm-1": 204, "symmetry": "Bu (⊥ b)", "relative_intensity": 19, "raman_active": false, "kinetic_energy": "Ge 48%, O 34%"}, {"frequency_cm-1": 211, "symmetry": "Ag", "relative_intensity": null, "raman_active": true, "kinetic_energy": "Na 46%, O 28%, Ge 22%"}, {"frequency_cm-1": 213, "symmetry": "Bu (⊥ b)", "relative_intensity": 2, "raman_active": false, "kinetic_energy": "O 58%, Sc 21%, Ge 17%"}, {"frequency_cm-1": 214, "symmetry": "Au (∥ b)", "relative_intensity": 0, "raman_active": false, "kinetic_energy": "O 72%, Ge 22%"}, {"frequency_cm-1": 219, "symmetry": "Bg", "relative_intensity": null, "raman_active": true, "kinetic_energy": "Ge 43%, O 31%, Sc 22%"}, {"frequency_cm-1": 226, "symmetry": "Bu (⊥ b)", "relative_intensity": 4, "raman_active": false, "kinetic_energy": "O 40%, Na 31%, Sc 18%"}, {"frequency_cm-1": 230, "symmetry": "Bg", "relative_intensity": null, "raman_active": true, "kinetic_energy": "O 58%, Ge 24%, Na 17%"}, {"frequency_cm-1": 253, "symmetry": "Bg", "relative_intensity": null, "raman_active": true, "kinetic_energy": "O 73%, Sc 19%"}, {"frequency_cm-1": 258, "symmetry": "Au (∥ b)", "relative_intensity": 0, "raman_active": false, "kinetic_energy": "O 54%, Ge 32%"}, {"frequency_cm-1": 263, "symmetry": "Au (∥ b)", "relative_intensity": 0, "raman_active": false, "kinetic_energy": "O 52%, Ge 43%"}, {"frequency_cm-1": 278, "symmetry": "Bg", "relative_intensity": null, "raman_active": true, "kinetic_energy": "O 80%, Sc 16%"}, {"frequency_cm-1": 280, "symmetry": "Ag", "relative_intensity": null, "raman_active": true, "kinetic_energy": "O 92%"}, {"frequency_cm-1": 292, "symmetry": "Bu (⊥ b)", "relative_intensity": 26, "raman_active": false, "kinetic_energy": "O 81%"}, {"frequency_cm-1": 303, "symmetry": "Ag", "relative_intensity": null, "raman_active": true, "kinetic_energy": "O 63%, Sc 20%, Ge 17%"}, {"frequency_cm-1": 303, "symmetry": "Bg", "relative_intensity": null, "raman_active": true, "kinetic_energy": "O 58%, Sc 30%"}, {"frequency_cm-1": 329, "symmetry": "Au (∥ b)", "relative_intensity": 41, "raman_active": false, "kinetic_energy": "O 86%"}, {"frequency_cm-1": 335, "symmetry": "Ag", "relative_intensity": null, "raman_active": true, "kinetic_energy": "O 73%, Sc 21%"}, {"frequency_cm-1": 345, "symmetry": "Bu (⊥ b)", "relative_intensity": 23, "raman_active": false, "kinetic_energy": "O 69%, Sc 27%"}, {"frequency_cm-1": 366, "symmetry": "Au (∥ b)", "relative_intensity": 2, "raman_active": false, "kinetic_energy": "O 69%, Ge 21%"}, {"frequency_cm-1": 383, "symmetry": "Bu (⊥ b)", "relative_intensity": 69, "raman_active": false, "kinetic_energy": "O 62%, Sc 29%"}, {"frequency_cm-1": 392, "symmetry": "Bg", "relative_intensity": null, "raman_active": true, "kinetic_energy": "Sc 50%, O 36%"}, {"frequency_cm-1": 392, "symmetry": "Au (∥ b)", "relative_intensity": 25, "raman_active": false, "kinetic_energy": "O 61%, Sc 30%"}, {"frequency_cm-1": 409, "symmetry": "Ag", "relative_intensity": null, "raman_active": true, "kinetic_energy": "O 52%, Ge 27%, Sc 21%"}, {"frequency_cm-1": 420, "symmetry": "Ag", "relative_intensity": null, "raman_active": true, "kinetic_energy": "O 95%"}, {"frequency_cm-1": 441, "symmetry": "Bu (⊥ b)", "relative_intensity": 30, "raman_active": false, "kinetic_energy": "O 54%, Ge 23%, Sc 23%"}, {"frequency_cm-1": 444, "symmetry": "Bg", "relative_intensity": null, "raman_active": true, "kinetic_energy": "O 76%"}, {"frequency_cm-1": 450, "symmetry": "Bg", "relative_intensity": null, "raman_active": true, "kinetic_energy": "O 75%"}, {"frequency_cm-1": 475, "symmetry": "Au (∥ b)", "relative_intensity": 15, "raman_active": false, "kinetic_energy": "O 68%, Ge 31%"}, {"frequency_cm-1": 497, "symmetry": "Au (∥ b)", "relative_intensity": 6, "raman_active": false, "kinetic_energy": "O 81%, Ge 19%"}, {"frequency_cm-1": 500, "symmetry": "Bu (⊥ b)", "relative_intensity": 10, "raman_active": false, "kinetic_energy": "O 63%, Ge 27%"}, {"frequency_cm-1": 508, "symmetry": "Bg", "relative_intensity": null, "raman_active": true, "kinetic_energy": "O 57%, Ge 42%"}, {"frequency_cm-1": 534, "symmetry": "Ag", "relative_intensity": null, "raman_active": true, "kinetic_energy": "O 76%, Ge 23%"}, {"frequency_cm-1": 725, "symmetry": "Bu (⊥ b)", "relative_intensity": 100, "raman_active": false, "kinetic_energy": "O 83%, Ge 17%", "motion": "stretches Ge–O"}, {"frequency_cm-1": 738, "symmetry": "Au (∥ b)", "relative_intensity": 2, "raman_active": false, "kinetic_energy": "O 88%", "motion": "stretches Ge–O"}, {"frequency_cm-1": 747, "symmetry": "Bg", "relative_intensity": null, "raman_active": true, "kinetic_energy": "O 89%", "motion": "stretches Ge–O"}, {"frequency_cm-1": 776, "symmetry": "Ag", "relative_intensity": null, "raman_active": true, "kinetic_energy": "O 84%, Ge 16%", "motion": "stretches Ge–O"}, {"frequency_cm-1": 790, "symmetry": "Bu (⊥ b)", "relative_intensity": 74, "raman_active": false, "kinetic_energy": "O 90%", "motion": "stretches Ge–O"}, {"frequency_cm-1": 795, "symmetry": "Bg", "relative_intensity": null, "raman_active": true, "kinetic_energy": "O 84%, Ge 16%", "motion": "stretches Ge–O"}, {"frequency_cm-1": 796, "symmetry": "Ag", "relative_intensity": null, "raman_active": true, "kinetic_energy": "O 90%", "motion": "stretches Ge–O"}, {"frequency_cm-1": 830, "symmetry": "Au (∥ b)", "relative_intensity": 89, "raman_active": false, "kinetic_energy": "O 87%", "motion": "stretches Ge–O"}, {"frequency_cm-1": 844, "symmetry": "Bu (⊥ b)", "relative_intensity": 9, "raman_active": false, "kinetic_energy": "O 91%", "motion": "stretches Ge–O"}, {"frequency_cm-1": 876, "symmetry": "Ag", "relative_intensity": null, "raman_active": true, "kinetic_energy": "O 92%", "motion": "stretches Ge–O"}, {"frequency_cm-1": 906, "symmetry": "Au (∥ b)", "relative_intensity": 1, "raman_active": false, "kinetic_energy": "O 97%", "motion": "stretches Ge–O"}, {"frequency_cm-1": 911, "symmetry": "Bg", "relative_intensity": null, "raman_active": true, "kinetic_energy": "O 97%", "motion": "stretches Ge–O"}]}, "ground_state": {"method": "r²SCAN", "program": "dft", "energy_above_hull_meV_per_atom": 0, "magnetic_order": "none"}, "notes_on_the_results": {"notes": ["The second strongest line, at 830 cm⁻¹, is 89% as strong as the strongest, so a small error could make them change places.", "The Born charges, as means over directions and each element's atoms, are 1.12 for Na, 3.86 for Sc, 3.47 for Ge and −1.99 for O. A line's dipole needn't follow from the mean Born charges, since their principal values run from −3.36 to −1.19 for O."]}, "run_times": {"this_property": ["r²SCAN DFPT Γ-point phonons, permittivity and Born charges with their ground state (20 atoms, 36 k-points, further k-points of its own for the field's response): 30 s on 16 vCPUs (AMD EPYC)."]}}